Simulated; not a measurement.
{"formula": "Sr4PdPt2", "space_group": "Cm", "property": "orbital make-up of the electronic states", "method": {"name": "r²SCAN, with Löwdin's projections of the states", "program": "our DFT code", "known_error": "In our tests on 61 crystals, our DFT code and VASP agreed within 0.05 eV on a centre and 1 point on a share nine times in ten, but another choice of orbitals often changes a share by 10 to 60% of itself, and typically moves a centre by 0.1 eV, or by 0.3 for an early metal's d and 0.7 for a metal's p."}, "notes": ["Our DFT code projects the states on free atoms' orbitals, made orthogonal by Löwdin's method, and our own script averages over energy, so counts and shares are approximate.", "A shell's centre is the mean energy of the middle 80% of its filled states, over all its element's atoms, and its marks are the means around their 10% and 90% points. Its count includes its share of the bonds, so a formally empty shell has one too.", "Energies are from the Fermi level, and states are counted down to −12 eV. A shell may have gaps between its marks, so its centre is a mean and needn't be a level. Weight in a distant band can pull a mark far out, and the centre too.", "Densities of states are of both spins, and are converged to about 5%, except beside narrow peaks and in dips. Those at the Fermi level are averaged over about 0.1 eV, so beside a steep edge they take in its tail.", "The rest of the states lies in shells that aren't named, such as most elements' outer s, or in no orbital, as between the atoms. Most metals' empty p shells aren't projected on, so their neighbours' counts and shares take in part of that weight.", "The empty d shell of Sr is projected on for the shares, and not for the counts.", "The d shell of Sr is wide enough to take in part of the neighbours' states, so its weight at the Fermi level can be too high.", "These states are calculated without spin–orbit coupling, which would split Pt 5d."], "structure": {"cell": {"a": 11.99, "b": 9.214, "c": 8.153, "beta": 109.36}, "sites": [["Sr", "2a", 0, 0, 0], ["Sr", "2a", 0.0088, 0, 0.5157], ["Sr", "2a", 0.4952, 0, 0.9948], ["Sr", "2a", 0.5042, 0, 0.5157], ["Sr", "4b", 0.262, 0.246, 0.1417], ["Sr", "4b", 0.279, 0.2478, 0.6437], ["Pd", "2a", 0.7142, 0, 0.8676], ["Pd", "2a", 0.72, 0, 0.3618], ["Pt", "2a", 0.2168, 0, 0.8665], ["Pt", "2a", 0.2215, 0, 0.3664], ["Pt", "4b", 0.06, 0.2502, 0.7872]], "relaxed_in": "r²SCAN", "starting_structure": "a calculated one from the Alexandria database"}, "values": {"filled_shells": {"Pd 4d": {"electrons_per_atom": 9.7, "centre_eV": -2.39, "lower_mark_eV": -3.1, "upper_mark_eV": -1.7}, "Pt 5d": {"electrons_per_atom": 9.5, "centre_eV": -2.56, "lower_mark_eV": -3.4, "upper_mark_eV": -1.6}}, "states_at_the_fermi_level_per_eV_per_atom": 0.37, "mean_states_per_eV_per_atom_in_ranges_from_the_fermi_level": {"−1.5 to 0 eV": 0.5, "−0.3 to 0 eV": 0.44, "0 to 0.3 eV": 0.31, "0 to 1.5 eV": 0.51}, "shares_at_the_fermi_level_percent": {"Sr 4d": 55, "Pt 5d": 8, "Pd 4d": 2, "the rest": 35}, "states_at_the_fermi_level_per_eV_per_atom_of_its_element": {"Sr 4d": 0.36, "Pd 4d": 0.063, "Pt 5d": 0.1}}, "ground_state": {"method": "r²SCAN", "program": "our DFT code", "energy_above_hull_meV_per_atom": 44, "magnetic_order": "none"}, "notes_on_the_results": {"notes": ["Within 1.5 eV of the Fermi level the density of states, per eV and atom and averaged over about 0.1 eV, is highest (1.25) at −1.45 eV. Within 1.5 eV of the Fermi level it is lowest (0.22) at −0.65 eV."]}, "run_times": {"this_property": ["Our DFT code, r²SCAN single point with density of states, 2 runs (14 atoms, 5×5×5 k-mesh, 9×9×9 k-mesh for the density of states): 2.4 to 4.0 min each on 16 vCPUs.", "Of these, the runs added for the analysis of the shells (methods run: r²SCAN) used 63 vCPU-minutes.", "Of these, the runs added for the analysis of the Fermi level (methods run: r²SCAN) used 39 vCPU-minutes.", "A calculation may also rest on runs that weren't added for it."]}}